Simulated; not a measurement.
{"formula": "TiPt", "space_group": "Pmma", "property": "a calculation that gave no result", "of": {"calculation": "magnetocrystalline anisotropy", "settings": {"functional": "r2SCAN", "self-consistent": false}}, "method": {"name": "magnetocrystalline anisotropy, for the crystal as relaxed in r²SCAN", "program": "dft"}, "notes": ["The remaining notes are on the crystal's structure and ground state.", "A real form can lie above another if it is made at high pressure or temperature. DFT can also misrank two forms, as r²SCAN puts rutile above anatase, and hcp Co above bcc."], "caution": "The crystal's structure or ground state is in some doubt; see the notes after the results.", "structure": {"cell": {"a": 4.594, "b": 2.774, "c": 4.854}, "sites": [["Ti", "2e", 0.25, 0, 0.1992], ["Pt", "2f", 0.25, 0.5, 0.687]], "relaxed_in": "r²SCAN", "starting_structure": "a calculated one from the Materials Project"}, "ground_state": {"method": "r²SCAN", "program": "dft", "energy_above_hull_meV_per_atom": 7, "magnetic_order": "antiferromagnetic", "kind_of_order_is_decided_in_this_method": false}, "notes_on_the_results": {"notes": ["The anisotropy is not settled, since the spins' response to spin–orbit coupling could not be solved.", "The remaining notes are on the crystal's structure and ground state.", "The crystal lies 7 meV per atom above another structure of this formula, one built by analogy in space group P2_1/m.", "The magnetic order is undecided, since the lowest states are too close to rank with confidence. DFT often gives a metal weak moments that the real one lacks, so this one's may not be real."]}, "run_times": {"this_calculation": ["r²SCAN single point with force-theorem magnetic anisotropy, stopped by an error (8 atoms, 320 k-points, spin-polarised): 20 s on 16 vCPUs (AMD EPYC)."]}}